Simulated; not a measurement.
{"formula": "Ce7FeBr12", "space_group": "R-3", "property": "a calculation that gave no result", "of": {"calculation": "the analysis of the shells"}, "method": {"name": "the analysis of the shells, for the crystal as relaxed in r²SCAN+rVV10", "program": "dft"}, "notes": ["The remaining notes are on the crystal's structure and ground state.", "r²SCAN leaves the 4f electron of trivalent Ce at the Fermi level, which can make an insulator a metal. A partly filled 4f shell has several states in r²SCAN, and a calculation can end in one that is up to 0.1 eV per atom above the lowest.", "Beside the open 4f shell of trivalent Ce, Eu or Yb, the gap in r²SCAN+rVV10 usually opens at the 4f levels, and was 4 to 8 times too narrow in our tests on five oxides.", "r²SCAN+rVV10 can choose the wrong magnetic order, or give one to a crystal that really has none.", "r²SCAN puts the magnetic metals Cr, Fe and Co too low in energy beside many of their compounds, so this crystal's energy above the hull may be too high."], "structure": {"cell": {"a": 15.012, "c": 10.377}, "sites": [["Ce", "3a", 0, 0, 0], ["Ce", "18f", 0.0422, 0.1631, 0.3452], ["Fe", "3b", 0, 0, 0.5], ["Br", "18f", 0.0217, 0.5875, 0.1607], ["Br", "18f", 0.0495, 0.1874, 0.8411]], "relaxed_in": "r²SCAN+rVV10", "starting_structure": "a calculated one from the Alexandria database"}, "ground_state": {"method": "r²SCAN+rVV10", "program": "dft", "energy_above_hull_meV_per_atom": 16, "magnetic_order": "antiferromagnetic", "kind_of_order_is_decided_in_this_method": false}, "notes_on_the_results": {"notes": ["The DFT code has no result, since this run didn't finish.", "The remaining notes are on the crystal's structure and ground state.", "Against the structure on which the magnetic orders were first compared, the lowest one's relaxation shifts atoms by up to 0.05 Å."]}, "run_times": {"this_calculation": ["r²SCAN+rVV10 single point with density of states, with its SCF unconverged, 3 runs (40 atoms, 168-point k-mesh for the density of states, spin-polarised): from 20 min (36 k-points) to 2.8 h (75 k-points) on 16 vCPUs, summing to 4.7 h.", "r²SCAN+rVV10 single point with density of states (40 atoms, 36 k-points, 168-point k-mesh for the density of states, spin-polarised): 77 min on 32 vCPUs (Intel Xeon).", "r²SCAN+rVV10 single point with density of states, out of memory (40 atoms, 75 k-points, 168-point k-mesh for the density of states, spin-polarised): 5 s on 32 vCPUs (Intel Xeon).", "Together these used 116 vCPU-hours."]}}